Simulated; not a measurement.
{"formula": "BaZnOSe", "space_group": "Cmcm", "property": "spin–orbit splittings at the band edges", "method": {"name": "r²SCAN with spin–orbit coupling", "program": "dft", "known_error": "In our tests on 11 semiconductors with no atom heavier than tellurium, r²SCAN's split-off energies were typically 5% under the measured ones (in Carrier and Wei, arXiv:cond-mat/0403409), while its gaps are usually too narrow, and its spin splittings have had only one test against measurement (Sakano et al., arXiv:1205.3005)."}, "notes": ["The bands, and so the gap, were made self-consistent with spin–orbit coupling, with no atom moved.", "The crystal has an inversion, which with time reversal keeps every level twofold, so no band's spins are split.", "The remaining notes are on the crystal's structure and ground state.", "The gap of an oxide of Zn, Cd, In or tetravalent Sn in r²SCAN is often half the real one."], "values": {"r²SCAN_gap_without_the_coupling_eV": 2.41, "r²SCAN_gap_with_the_coupling_eV": 2.38, "valence_top_at": "Γ", "conduction_bottom_at": "Γ", "valence_spin_splitting_meV": 0, "valence_spin_splitting_coefficient_α_eV_Å": 0, "conduction_spin_splitting_meV": 0, "conduction_spin_splitting_coefficient_α_eV_Å": 0}, "structure": {"cell": {"a": 4.082, "b": 13.255, "c": 6.187}, "sites": [["Ba", "4c", 0, 0.3977, 0.25], ["Zn", "4c", 0, 0.0932, 0.25], ["O", "4a", 0, 0, 0], ["Se", "4c", 0, 0.6934, 0.25]], "relaxed_in": "r²SCAN", "starting_structure": "a calculated one from the Open Quantum Materials Database"}, "ground_state": {"method": "r²SCAN", "program": "dft", "energy_above_hull_meV_per_atom": 25, "magnetic_order": "none"}, "notes_on_the_results": {"notes": ["Without the coupling, neither edge is a threefold level that lies clear of the other bands, so no split-off energy is given."]}, "run_times": {"this_property": ["r²SCAN+SOC single point with band energies (8 atoms, 72 k-points, with a search for the band edges over many further k-points): 7 s on 16 vCPUs (AMD EPYC)."]}}